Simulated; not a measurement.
{"material": "amorphous Hf₀.₆Ga₀.₄O₁.₈ on Si", "family": "amorphous insulators on silicon, germanium and other cubic channels", "design": {"channel": "Si", "host": "Hf", "guest": "Ga", "share": 0.4, "nitrogen": 0}, "what": "one periodic stack of amorphous Hf₀.₆Ga₀.₄O₁.₈ and Si(001), with two interfaces", "formula": "Ga16Hf24O88Si88", "method": "A stack is periodic, with two abrupt interfaces on Si(001), and has no native oxide, interlayer, hydrogen or fixed charge. The insulator has just enough extra anions to take the electrons of the faces' cut bonds. The insulator was melted and quenched between the faces by the learned potential PET-MAD, with every mass set to 25 u, under restraints that keep the channel whole, its back bonds free of anions, the anions apart and the film unpolarised. Then r²SCAN relaxed it for up to about eight steps at one k-point, with the channel's inner planes held, and lined up the two sides by the potentials at their atoms. The insulator's edges are medians over 6 cells of the glass alone, which PET-MAD quenched and r²SCAN relaxed. They are from PBE0 with 1/ε∞ of exact exchange, in one snapshot of PET-MAD's zero-point and 300 K vibrations. The channel's edges are HSE06's at r²SCAN's lattice, with the valence edge raised as spin–orbit coupling raises r²SCAN's. The code is our DFT code, but for the channel's lattice and spin–orbit shift and the glass's ε∞, which are VASP's.", "check_against_measurements": {"summary": "This method failed its check, against internal photoemission from one group on 12 channels and photoemission from seven groups on silicon. Between channels, a change in the insulator's conduction edge over the channel's valence edge was 0.68 eV off (root mean square), where 0.5 was allowed and predicting no change gives 0.70. A change of insulator was 0.69 eV off for electrons, against 0.64, and 0.87 for holes, against 0.92. Without silica, both were about twice as far off as predicting no change. Against internal photoemission, the conduction edges of insulators other than silica lay 0.5 eV too low on silicon, on average, and 0.5 eV too high on germanium. Barriers for holes were 0.7 eV too high on average, and Al₂O₃'s and HfO₂'s on silicon 0.9 to 2.3 eV too high. Nine of the alloy channels weren't compared, SiGe among them. The channel's gap, which the barrier for electrons subtracts, is unchecked, as are the density, the permittivity and the bonds.", "properties": {}}, "caveats": ["The potential feels no long-range field, and it sets where the ions near the interface end up, and so the interface's dipole. Melting eight pairs again in r²SCAN moved their mean barriers by up to 0.7 eV, and the standard errors leave that out.", "A stack has a gap if r²SCAN gives it over 0.3 eV at its one k-point. The others are averaged in, and the mean is unsound if they are the majority.", "By our own rule, a cell is partly crystallised if its cations' strongest Bragg peak is over half a perfect crystal's. Glassy ones have 0.15 to 0.4 of it, and some lie between.", "The hybrid's gaps of these glasses can miss those of real films by about 2 eV either way. Silica's is 9.9 eV against a measured 8.9 (Afanas'ev and Stesmans, 2000)."], "against_photoemission": "This very pair wasn't compared. In the check's HfO₂ on Si, the insulator's conduction edge over the channel's valence edge is 0.65 eV below the median of 3 series of measurements (whose values span 0.1 eV), and the barrier for holes is 1.12 eV above the median of 6 series of measurements (whose values span 0.6 eV). In the check's Hf₀.₇Si₀.₃O₂ on Si, the insulator's conduction edge over the channel's valence edge is 0.37 eV below the median of 2 series of measurements (whose values span 0.5 eV), and the barrier for holes is 1.20 eV above the median of 2 series of measurements (whose values span 0.6 eV). In the check's Hf₀.₉Si₀.₁O₂ on Si, the insulator's conduction edge over the channel's valence edge is 0.25 eV below one group's measured value, and the barrier for holes is 0.63 eV above one group's measured value. This design may miss by another amount.", "this_stack": {"electron_barrier_ev": 1.214, "hole_barrier_ev": 3.444, "r2scan_gap_at_one_k_point_ev": 1.314}, "mean_of_all_stacks": {"electron_barrier_ev": 0.793, "hole_barrier_ev": 3.866, "percent_with_a_gap": 90.0}, "partly_crystallised": false, "strongest_bragg_peak_of_the_cations": 0.273, "mean_atom_of_the_channel_faces": {"bonds_to_insulator_anions": 2.062, "bonds_to_insulator_cations": 0.0, "bonds_along_the_face": 0.0, "share_with_under_four_bonds": 0.0}, "largest_force_left_ev_angstrom": 0.076, "quench_ps": 14.7, "structure_from_learned_potential": {"lattice_angstrom": [[10.88, 0.0, 0.0], [0.0, 10.88, 0.0], [0.0, 0.0, 30.262]], "sites_fractional": [["Si", 0.9857, 0.9848, 0.4429], ["Si", 0.251, 0.2578, 0.4518], ["Si", 0.0287, 0.5156, 0.4525], ["Si", 0.2446, 0.7528, 0.4487], ["Si", 0.4742, 0.9661, 0.4434], ["Si", 0.7389, 0.2741, 0.454], ["Si", 0.4682, 0.459, 0.4516], ["Si", 0.7669, 0.7706, 0.4506], ["Si", 0.1213, 0.3711, 0.4051], ["Si", 0.3694, 0.1234, 0.406], ["Si", 0.1247, 0.872, 0.4009], ["Si", 0.3734, 0.6192, 0.4087], ["Si", 0.6174, 0.376, 0.4028], ["Si", 0.8645, 0.1354, 0.4085], ["Si", 0.6257, 0.8682, 0.4026], ["Si", 0.874, 0.6183, 0.4096], ["Si", 0.9948, 0.2487, 0.3608], ["Si", 0.2495, 0.0007, 0.3588], ["Si", 0.994, 0.7441, 0.36], ["Si", 0.249, 0.4984, 0.3608], ["Si", 0.4967, 0.2455, 0.3597], ["Si", 0.7498, 0.0028, 0.3605], ["Si", 0.4972, 0.7418, 0.3604], ["Si", 0.7487, 0.5012, 0.361], ["Si", 0.125, 0.125, 0.3146], ["Si", 0.375, 0.375, 0.3146], ["Si", 0.125, 0.625, 0.3146], ["Si", 0.375, 0.875, 0.3146], ["Si", 0.625, 0.125, 0.3146], ["Si", 0.875, 0.375, 0.3146], ["Si", 0.625, 0.625, 0.3146], ["Si", 0.875, 0.875, 0.3146], ["Si", 0.0, 0.0, 0.2696], ["Si", 0.25, 0.25, 0.2696], ["Si", 0.0, 0.5, 0.2696], ["Si", 0.25, 0.75, 0.2696], ["Si", 0.5, 0.0, 0.2696], ["Si", 0.75, 0.25, 0.2696], ["Si", 0.5, 0.5, 0.2696], ["Si", 0.75, 0.75, 0.2696], ["Si", 0.125, 0.375, 0.2247], ["Si", 0.375, 0.125, 0.2247], ["Si", 0.125, 0.875, 0.2247], ["Si", 0.375, 0.625, 0.2247], ["Si", 0.625, 0.375, 0.2247], ["Si", 0.875, 0.125, 0.2247], ["Si", 0.625, 0.875, 0.2247], ["Si", 0.875, 0.625, 0.2247], ["Si", 0.0, 0.25, 0.1798], ["Si", 0.25, 0.0, 0.1798], ["Si", 0.0, 0.75, 0.1798], ["Si", 0.25, 0.5, 0.1798], ["Si", 0.5, 0.25, 0.1798], ["Si", 0.75, 0.0, 0.1798], ["Si", 0.5, 0.75, 0.1798], ["Si", 0.75, 0.5, 0.1798], ["Si", 0.125, 0.125, 0.1348], ["Si", 0.375, 0.375, 0.1348], ["Si", 0.125, 0.625, 0.1348], ["Si", 0.375, 0.875, 0.1348], ["Si", 0.625, 0.125, 0.1348], ["Si", 0.875, 0.375, 0.1348], ["Si", 0.625, 0.625, 0.1348], ["Si", 0.875, 0.875, 0.1348], ["Si", 0.0003, 0.0004, 0.089], ["Si", 0.2518, 0.2492, 0.0886], ["Si", 0.9934, 0.5078, 0.0905], ["Si", 0.2548, 0.7449, 0.0886], ["Si", 0.5002, 0.998, 0.0881], ["Si", 0.7561, 0.2452, 0.0911], ["Si", 0.502, 0.4983, 0.0878], ["Si", 0.7479, 0.7508, 0.0866], ["Si", 0.1185, 0.3798, 0.0492], ["Si", 0.3809, 0.1277, 0.0417], ["Si", 0.1277, 0.8749, 0.0456], ["Si", 0.3785, 0.6193, 0.0398], ["Si", 0.6366, 0.3705, 0.0467], ["Si", 0.8762, 0.1234, 0.0431], ["Si", 0.6201, 0.871, 0.0398], ["Si", 0.8755, 0.6301, 0.0397], ["Si", 0.9896, 0.2705, 0.0015], ["Si", 0.2758, 0.9736, 0.0015], ["Si", 0.0232, 0.7432, 0.9955], ["Si", 0.2137, 0.5204, 0.0022], ["Si", 0.5354, 0.233, 0.9996], ["Si", 0.7306, 0.0182, 0.9979], ["Si", 0.479, 0.7608, 0.9901], ["Si", 0.7791, 0.4692, 0.9995], ["O", 0.5684, 0.49, 0.5934], ["O", 0.8158, 0.5879, 0.7811], ["O", 0.6303, 0.1243, 0.983], ["O", 0.9938, 0.7251, 0.5359], ["O", 0.3703, 0.6078, 0.8147], ["O", 0.2756, 0.3593, 0.7567], ["Hf", 0.7298, 0.164, 0.6887], ["O", 0.0673, 0.3525, 0.6944], ["O", 0.0179, 0.0113, 0.8994], ["Ga", 0.1538, 0.2505, 0.6551], ["Ga", 0.0638, 0.9734, 0.7087], ["O", 0.3533, 0.4915, 0.6388], ["Ga", 0.8904, 0.926, 0.6268], ["O", 0.8772, 0.8806, 0.4555], ["O", 0.0794, 0.609, 0.7843], ["O", 0.0253, 0.485, 0.5072], ["Hf", 0.3653, 0.1244, 0.5957], ["O", 0.0953, 0.8281, 0.8451], ["O", 0.2871, 0.0151, 0.5486], ["O", 0.8065, 0.8528, 0.8623], ["Ga", 0.254, 0.432, 0.5933], ["O", 0.4623, 0.8354, 0.7326], ["O", 0.5076, 0.7159, 0.9399], ["Ga", 0.4651, 0.3286, 0.9006], ["O", 0.8213, 0.804, 0.5914], ["O", 0.1795, 0.1537, 0.6047], ["O", 0.3602, 0.0467, 0.7708], ["O", 0.0307, 0.6295, 0.6236], ["O", 0.1435, 0.1178, 0.697], ["Hf", 0.1359, 0.4728, 0.7414], ["O", 0.261, 0.5674, 0.5583], ["O", 0.7734, 0.04, 0.542], ["O", 0.5333, 0.472, 0.4996], ["O", 0.9859, 0.9834, 0.5788], ["O", 0.525, 0.1556, 0.5638], ["Hf", 0.1321, 0.7123, 0.6744], ["O", 0.4147, 0.0108, 0.6415], ["O", 0.6019, 0.0683, 0.7192], ["O", 0.3284, 0.2554, 0.675], ["O", 0.7729, 0.5092, 0.6745], ["O", 0.5133, 0.9778, 0.4963], ["Hf", 0.6903, 0.513, 0.7363], ["O", 0.7293, 0.8953, 0.7786], ["Ga", 0.4423, 0.3898, 0.6767], ["Ga", 0.3631, 0.8756, 0.5238], ["O", 0.1812, 0.2048, 0.4952], ["O", 0.207, 0.8714, 0.6999], ["O", 0.5407, 0.806, 0.8353], ["Ga", 0.8631, 0.0013, 0.7752], ["O", 0.1347, 0.6251, 0.4593], ["Hf", 0.1931, 0.9604, 0.8046], ["O", 0.9861, 0.8643, 0.6706], ["Ga", 0.7006, 0.4097, 0.6272], ["O", 0.8857, 0.3695, 0.9833], ["Hf", 0.7163, 0.7374, 0.8233], ["Hf", 0.9613, 0.4617, 0.6525], ["O", 0.4955, 0.3143, 0.9583], ["Ga", 0.8204, 0.1761, 0.5882], ["Hf", 0.55, 0.9745, 0.7721], ["Hf", 0.3845, 0.8572, 0.672], ["O", 0.603, 0.111, 0.8118], ["O", 0.5008, 0.4997, 0.7195], ["Ga", 0.0206, 0.2344, 0.8146], ["O", 0.3707, 0.8657, 0.9849], ["Ga", 0.8828, 0.9099, 0.91], ["O", 0.3634, 0.8685, 0.4555], ["Hf", 0.4222, 0.6599, 0.7539], ["O", 0.6126, 0.3298, 0.8701], ["Ga", 0.9084, 0.6597, 0.5837], ["Hf", 0.1511, 0.143, 0.9089], ["Hf", 0.7121, 0.2513, 0.8174], ["Hf", 0.731, 0.4826, 0.8894], ["Hf", 0.1602, 0.8679, 0.9059], ["O", 0.0247, 0.9404, 0.7675], ["O", 0.02, 0.576, 0.7011], ["O", 0.008, 0.8024, 0.9442], ["O", 0.2379, 0.007, 0.8671], ["O", 0.2755, 0.7384, 0.633], ["O", 0.6171, 0.5906, 0.858], ["O", 0.7831, 0.0605, 0.6339], ["O", 0.3589, 0.3584, 0.4639], ["O", 0.5066, 0.7332, 0.6508], ["O", 0.2161, 0.0052, 0.9528], ["O", 0.3922, 0.4838, 0.8878], ["Ga", 0.9024, 0.3886, 0.5357], ["O", 0.7182, 0.5112, 0.9531], ["O", 0.8408, 0.2941, 0.6436], ["O", 0.2286, 0.7759, 0.5039], ["O", 0.2569, 0.6157, 0.718], ["O", 0.8462, 0.6124, 0.8676], ["O", 0.7882, 0.955, 0.9552], ["O", 0.0153, 0.3795, 0.7841], ["O", 0.0219, 0.9981, 0.4961], ["O", 0.2242, 0.4464, 0.9561], ["O", 0.8382, 0.3764, 0.8483], ["O", 0.1054, 0.3817, 0.6138], ["Hf", 0.1022, 0.1066, 0.5454], ["O", 0.6051, 0.656, 0.7665], ["Hf", 0.4302, 0.6448, 0.6029], ["O", 0.3107, 0.2511, 0.8966], ["Hf", 0.5412, 0.3513, 0.5491], ["O", 0.8293, 0.365, 0.4812], ["O", 0.3664, 0.3145, 0.5736], ["O", 0.1455, 0.1438, 0.7884], ["O", 0.703, 0.3375, 0.7592], ["O", 0.6333, 0.2189, 0.4878], ["Hf", 0.4616, 0.6768, 0.8764], ["Ga", 0.139, 0.638, 0.5254], ["Ga", 0.6218, 0.0797, 0.5231], ["O", 0.2815, 0.7348, 0.8887], ["O", 0.595, 0.3092, 0.6634], ["O", 0.4463, 0.7708, 0.5574], ["O", 0.0883, 0.2789, 0.8687], ["O", 0.275, 0.8071, 0.7866], ["O", 0.1273, 0.6374, 0.9869], ["O", 0.7455, 0.7675, 0.5034], ["Hf", 0.8811, 0.8843, 0.5294], ["O", 0.8641, 0.0861, 0.7212], ["O", 0.1091, 0.5399, 0.8638], ["Hf", 0.9465, 0.5215, 0.8223], ["O", 0.9565, 0.2316, 0.5544], ["Hf", 0.2723, 0.1855, 0.7408], ["Hf", 0.2192, 0.42, 0.8939], ["Hf", 0.199, 0.6806, 0.8271], ["O", 0.0692, 0.2194, 0.9604], ["O", 0.8722, 0.1441, 0.8123], ["O", 0.8619, 0.4949, 0.5841], ["O", 0.7154, 0.3065, 0.5709]]}, "structure_after_r2scan": {"lattice_angstrom": [[10.88, 0.0, 0.0], [0.0, 10.88, 0.0], [0.0, 0.0, 30.262]], "sites_fractional": [["Si", 0.987, 0.9899, 0.4427], ["Si", 0.2546, 0.2641, 0.451], ["Si", 0.0267, 0.5197, 0.4534], ["Si", 0.2425, 0.756, 0.4484], ["Si", 0.4734, 0.97, 0.4418], ["Si", 0.7417, 0.2826, 0.4533], ["Si", 0.4702, 0.4645, 0.4515], ["Si", 0.7682, 0.7756, 0.4506], ["Si", 0.1207, 0.3751, 0.4059], ["Si", 0.3696, 0.1275, 0.4055], ["Si", 0.1243, 0.8759, 0.4008], ["Si", 0.3731, 0.6226, 0.4092], ["Si", 0.6173, 0.381, 0.4025], ["Si", 0.8652, 0.1395, 0.4088], ["Si", 0.6263, 0.8708, 0.4025], ["Si", 0.8736, 0.6218, 0.4102], ["Si", 0.9966, 0.251, 0.3607], ["Si", 0.2508, 0.002, 0.3584], ["Si", 0.9948, 0.7457, 0.36], ["Si", 0.2499, 0.4999, 0.3609], ["Si", 0.4985, 0.2476, 0.3593], ["Si", 0.7515, 0.0044, 0.3605], ["Si", 0.4975, 0.7427, 0.3603], ["Si", 0.7503, 0.5032, 0.3605], ["Si", 0.125, 0.125, 0.3146], ["Si", 0.375, 0.375, 0.3146], ["Si", 0.125, 0.625, 0.3146], ["Si", 0.375, 0.875, 0.3146], ["Si", 0.625, 0.125, 0.3146], ["Si", 0.875, 0.375, 0.3146], ["Si", 0.625, 0.625, 0.3146], ["Si", 0.875, 0.875, 0.3146], ["Si", 0.0, 0.0, 0.2696], ["Si", 0.25, 0.25, 0.2696], ["Si", 0.0, 0.5, 0.2696], ["Si", 0.25, 0.75, 0.2696], ["Si", 0.5, 0.0, 0.2696], ["Si", 0.75, 0.25, 0.2696], ["Si", 0.5, 0.5, 0.2696], ["Si", 0.75, 0.75, 0.2696], ["Si", 0.125, 0.375, 0.2247], ["Si", 0.375, 0.125, 0.2247], ["Si", 0.125, 0.875, 0.2247], ["Si", 0.375, 0.625, 0.2247], ["Si", 0.625, 0.375, 0.2247], ["Si", 0.875, 0.125, 0.2247], ["Si", 0.625, 0.875, 0.2247], ["Si", 0.875, 0.625, 0.2247], ["Si", 0.0, 0.25, 0.1798], ["Si", 0.25, 0.0, 0.1798], ["Si", 0.0, 0.75, 0.1798], ["Si", 0.25, 0.5, 0.1798], ["Si", 0.5, 0.25, 0.1798], ["Si", 0.75, 0.0, 0.1798], ["Si", 0.5, 0.75, 0.1798], ["Si", 0.75, 0.5, 0.1798], ["Si", 0.125, 0.125, 0.1348], ["Si", 0.375, 0.375, 0.1348], ["Si", 0.125, 0.625, 0.1348], ["Si", 0.375, 0.875, 0.1348], ["Si", 0.625, 0.125, 0.1348], ["Si", 0.875, 0.375, 0.1348], ["Si", 0.625, 0.625, 0.1348], ["Si", 0.875, 0.875, 0.1348], ["Si", 0.001, 0.9998, 0.0896], ["Si", 0.2526, 0.2489, 0.0892], ["Si", 0.9948, 0.5072, 0.0906], ["Si", 0.2547, 0.745, 0.089], ["Si", 0.5012, 0.9974, 0.0886], ["Si", 0.7567, 0.2441, 0.0915], ["Si", 0.5025, 0.4976, 0.0887], ["Si", 0.7492, 0.7501, 0.0872], ["Si", 0.1207, 0.3788, 0.0496], ["Si", 0.3821, 0.1287, 0.0424], ["Si", 0.1289, 0.8763, 0.0459], ["Si", 0.3794, 0.6186, 0.0409], ["Si", 0.6358, 0.3699, 0.048], ["Si", 0.8779, 0.1223, 0.0436], ["Si", 0.6225, 0.8707, 0.0407], ["Si", 0.8767, 0.6307, 0.0398], ["Si", 0.9898, 0.2708, 0.0031], ["Si", 0.2781, 0.9754, 0.0027], ["Si", 0.0278, 0.7428, 0.9966], ["Si", 0.2164, 0.5197, 0.0033], ["Si", 0.5381, 0.2309, 0.0009], ["Si", 0.7334, 0.0164, 0.999], ["Si", 0.4797, 0.7616, 0.9934], ["Si", 0.7783, 0.4677, 0.0017], ["O", 0.5822, 0.5038, 0.5917], ["O", 0.8156, 0.6065, 0.7885], ["O", 0.6331, 0.1225, 0.9845], ["O", 0.9973, 0.734, 0.5375], ["O", 0.3809, 0.6179, 0.8157], ["O", 0.279, 0.3757, 0.7625], ["Hf", 0.7438, 0.1905, 0.686], ["O", 0.0803, 0.3677, 0.6966], ["O", 0.0222, 0.0147, 0.9003], ["Ga", 0.1652, 0.2643, 0.656], ["Ga", 0.0721, 0.988, 0.7085], ["O", 0.3647, 0.5047, 0.6377], ["Ga", 0.8962, 0.9407, 0.6268], ["O", 0.8802, 0.8844, 0.4559], ["O", 0.084, 0.6248, 0.7866], ["O", 0.0215, 0.4938, 0.5087], ["Hf", 0.3713, 0.1333, 0.5925], ["O", 0.1054, 0.8369, 0.8453], ["O", 0.2895, 0.0226, 0.5475], ["O", 0.8181, 0.8445, 0.8637], ["Ga", 0.2635, 0.4422, 0.5929], ["O", 0.4684, 0.8545, 0.7306], ["O", 0.5123, 0.716, 0.9435], ["Ga", 0.4737, 0.3291, 0.9012], ["O", 0.8269, 0.8172, 0.5925], ["O", 0.188, 0.1692, 0.6039], ["O", 0.3644, 0.0638, 0.7704], ["O", 0.0366, 0.6432, 0.6249], ["O", 0.1503, 0.1333, 0.6978], ["Hf", 0.1421, 0.489, 0.7441], ["O", 0.2646, 0.5774, 0.5581], ["O", 0.773, 0.0445, 0.5382], ["O", 0.5355, 0.4801, 0.4999], ["O", 0.9868, 0.9975, 0.5781], ["O", 0.5372, 0.1642, 0.5646], ["Hf", 0.139, 0.7258, 0.6751], ["O", 0.4154, 0.0253, 0.6402], ["O", 0.6059, 0.0966, 0.7145], ["O", 0.3344, 0.2768, 0.6792], ["O", 0.7775, 0.5381, 0.6767], ["O", 0.5121, 0.9862, 0.4947], ["Hf", 0.6965, 0.5347, 0.7375], ["O", 0.7291, 0.918, 0.7785], ["Ga", 0.4526, 0.4069, 0.6771], ["Ga", 0.3617, 0.882, 0.5216], ["O", 0.1866, 0.2129, 0.4953], ["O", 0.2137, 0.8849, 0.7002], ["O", 0.5411, 0.8127, 0.8405], ["Ga", 0.8684, 0.0177, 0.7736], ["O", 0.1354, 0.6279, 0.4602], ["Hf", 0.1991, 0.971, 0.8049], ["O", 0.9933, 0.8805, 0.6703], ["Ga", 0.7134, 0.4337, 0.628], ["O", 0.8853, 0.3693, 0.9851], ["Hf", 0.7095, 0.7594, 0.8217], ["Hf", 0.9712, 0.4749, 0.6552], ["O", 0.4972, 0.3102, 0.9591], ["Ga", 0.823, 0.1696, 0.5792], ["Hf", 0.554, 0.0042, 0.7654], ["Hf", 0.3904, 0.8706, 0.6702], ["O", 0.6041, 0.1309, 0.8083], ["O", 0.5088, 0.5176, 0.7204], ["Ga", 0.0224, 0.2484, 0.8159], ["O", 0.3714, 0.8659, 0.9866], ["Ga", 0.8901, 0.9092, 0.9115], ["O", 0.3632, 0.8723, 0.4554], ["Hf", 0.4253, 0.6804, 0.7555], ["O", 0.6197, 0.3369, 0.8704], ["Ga", 0.9124, 0.6717, 0.5859], ["Hf", 0.153, 0.1487, 0.9098], ["Hf", 0.7164, 0.2679, 0.8161], ["Hf", 0.743, 0.4875, 0.893], ["Hf", 0.1679, 0.8742, 0.9069], ["O", 0.0297, 0.9534, 0.7671], ["O", 0.0268, 0.5917, 0.7033], ["O", 0.016, 0.8065, 0.9457], ["O", 0.2412, 0.0153, 0.8674], ["O", 0.2823, 0.7483, 0.6336], ["O", 0.639, 0.6076, 0.8624], ["O", 0.7958, 0.0826, 0.6317], ["O", 0.3626, 0.363, 0.4647], ["O", 0.5147, 0.7498, 0.6484], ["O", 0.2234, 0.0109, 0.9533], ["O", 0.4045, 0.4881, 0.8893], ["Ga", 0.8958, 0.3973, 0.5373], ["O", 0.7109, 0.5071, 0.9563], ["O", 0.8486, 0.3243, 0.6515], ["O", 0.2275, 0.7813, 0.5037], ["O", 0.2641, 0.6304, 0.7194], ["O", 0.8839, 0.5932, 0.8832], ["O", 0.7907, 0.9547, 0.9556], ["O", 0.0218, 0.3949, 0.7864], ["O", 0.0245, 0.0061, 0.4958], ["O", 0.232, 0.4471, 0.957], ["O", 0.8431, 0.3844, 0.847], ["O", 0.1161, 0.3965, 0.6162], ["Hf", 0.1073, 0.1169, 0.5447], ["O", 0.6088, 0.6788, 0.7662], ["Hf", 0.4387, 0.657, 0.6018], ["O", 0.317, 0.255, 0.8957], ["Hf", 0.5534, 0.3612, 0.5489], ["O", 0.8308, 0.3744, 0.481], ["O", 0.3778, 0.3253, 0.5736], ["O", 0.1482, 0.1559, 0.7903], ["O", 0.7102, 0.3585, 0.7587], ["O", 0.6362, 0.2319, 0.4887], ["Hf", 0.4715, 0.6777, 0.8799], ["Ga", 0.1394, 0.6424, 0.5253], ["Ga", 0.6202, 0.0878, 0.5201], ["O", 0.2903, 0.7426, 0.8903], ["O", 0.6042, 0.3302, 0.662], ["O", 0.4481, 0.7834, 0.5565], ["O", 0.0913, 0.2872, 0.8705], ["O", 0.2876, 0.8184, 0.7874], ["O", 0.1303, 0.636, 0.9877], ["O", 0.7487, 0.7728, 0.5039], ["Hf", 0.8856, 0.8882, 0.5285], ["O", 0.8683, 0.1016, 0.7201], ["O", 0.1279, 0.5455, 0.863], ["Hf", 0.9535, 0.5347, 0.8267], ["O", 0.9624, 0.2418, 0.554], ["Hf", 0.2745, 0.2052, 0.7434], ["Hf", 0.2301, 0.4242, 0.8944], ["Hf", 0.2101, 0.6901, 0.8284], ["O", 0.0703, 0.2205, 0.9619], ["O", 0.8751, 0.1568, 0.8117], ["O", 0.8643, 0.5074, 0.5873], ["O", 0.7328, 0.3165, 0.5704]]}, "definitions": "The barrier for holes is the channel's valence edge less the insulator's, and that for electrons is the insulator's conduction edge less the channel's. By our own rule, the glass's valence edge passes over one filled level for every 20 anions, which in oxides usually puts it 0.2 to 0.7 eV under the highest, and with nitrogen can put it further. Its conduction edge passes over up to as many empty levels that are spread over fewer than ten atoms.", "run_times": ["r²SCAN and HSE06 on the channel's crystal in our DFT code (8 atoms): 26 s on 16 vCPUs (Intel Xeon).", "melt, quench and vibrations of the glass with PET-MAD, 6 runs (112 atoms): 1,640 to 2,486 s each on 4 vCPUs (AMD EPYC).", "r²SCAN relaxation of the glass in our DFT code, 6 runs (112 atoms): 163 to 326 s each on 16 vCPUs (AMD EPYC, Intel Xeon).", "levels of the glass in our DFT code, once with HSE06 and twice with dielectric-dependent PBE0, 6 runs (112 atoms): 487 to 642 s each on 16 vCPUs (AMD EPYC).", "melt and quench of the insulator on the channel with PET-MAD, 10 runs (216 atoms): 595 to 1,636 s each on 16 vCPUs (AMD EPYC, Intel Xeon).", "r²SCAN relaxation of the stack in our DFT code, 10 runs (216 atoms): 131 to 555 s each on 16 vCPUs (AMD EPYC, Intel Xeon)."]}